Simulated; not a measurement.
{"formula": "La2MgVO6", "space_group": "P2_1/c", "property": "magnetic ground state among collinear orders", "method": {"name": "r²SCAN+U (U = 1 eV on V)", "program": "dft", "known_error": "On oxides and halides with a U in our tests, it told rightly whether a magnet has a net moment or is an antiferromagnet in 158 of 184, missed measured ordered moments by 0.3 μB on average, and gave an order to 10 of 11 that really have none. Its competing phases and elements may have used any of our builds. Put on one zero, their energies agreed within 0.13 meV per atom in nine of ten, but about one magnetic run in fifty ended in another state."}, "notes": ["The moments are spins alone, and a site's is that within a sphere whose radius is about 0.4 of its atom's shortest bond.", "A U can give moments to a compound with one d electron that really has none, as it does the metal SrVO₃, and VO₂, whose ions really pair."], "caution": "Some of these results are doubtful; see the notes after them.", "values": {"magnetic_order": "antiferromagnetic", "kind_of_order_is_decided_in_this_method": true, "net_moment_μB_per_formula_unit": 0.0, "site_moments_μB": {"V": [0.77, -0.77]}, "list_of_orders": [{"order": "the ground state's order (spins opposed in half of the V–V pairs at 5.51 Å, all at 5.57 Å and all at 5.60 Å)", "energy_meV_per_magnetic_atom": -2.2}, {"order": "spins opposed in half of the V–V pairs at 5.51 Å, none at 5.57 Å and all at 5.60 Å", "energy_meV_per_magnetic_atom": -1.6}, {"order": "spins opposed in half of the V–V pairs at 5.51 Å, all at 5.57 Å and none at 5.60 Å", "energy_meV_per_magnetic_atom": -0.6}, {"order": "parallel spins", "energy_meV_per_magnetic_atom": 0}, {"order": "spins opposed in all of the V–V pairs at 5.51 Å, none at 5.57 Å and none at 5.60 Å", "energy_meV_per_magnetic_atom": 0.2}]}, "structure": {"cell": {"a": 5.573, "b": 5.597, "c": 9.496, "beta": 125.87}, "sites": [["La", "4e", 0.2402, 0.0293, 0.7498], ["Mg", "2a", 0, 0, 0], ["V", "2d", 0.5, 0, 0.5], ["O", "4e", 0.1859, 0.214, 0.4606], ["O", "4e", 0.2448, 0.7242, 0.4586], ["O", "4e", 0.3351, 0.0117, 0.2626]], "relaxed_in": "r²SCAN+U (U = 1 eV on V)", "starting_structure": "a calculated one from the Alexandria database"}, "ground_state": {"method": "r²SCAN+U", "program": "dft", "energy_above_hull_meV_per_atom": 0}, "notes_on_the_results": {"notes": ["By their coarse meshes of k-points, the list's energies can be several meV off.", "Spins are opposed in half of the V–V pairs at 5.51 Å and in all at 5.57 Å. The spins form alternating (1 1 −1) layers, 3.9 Å apart.", "This is the lowest state found from nine collinear starts. The list's distances and energies, per V, are from rougher runs with fewer k-points, on the structure relaxed from parallel spins. With the full k-points, and relaxed only where that promised a gain, this state lies 2.2 meV per V below parallel spins. Relaxing this order promised next to no gain, so its structure is the one to which the parallel start relaxed. The list leaves out further states, from +0.1 up.", "The electrons with a U may settle in several states, and this is the lowest that a search found in this cell."]}}